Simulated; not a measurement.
{"formula": "Nb5Mo", "space_group": "P4/mmm", "property": "relaxed structure and formation energy", "method": {"name": "r²SCAN", "program": "dft", "known_error": "On alloys and other crystals with few anions or none in our tests, it missed measured formation enthalpies by 0.05 eV per atom and volumes by 1.5% on average. Its competing phases and elements may have used any of our builds. Put on one zero, their energies agreed within 0.13 meV per atom in nine of ten, but about one magnetic run in fifty ended in another state."}, "notes": ["A learned potential took the relaxation's first steps, and DFT finished it. No distortion of lower symmetry was looked for, except any that an order of spins or orbitals brings, so the crystal may be unstable against one.", "The hull is built from a list of measured and predicted phases of these elements, in the same method. Most of those were relaxed by a learned potential and then loosely by DFT, which in a few left the potential's cell as it was.", "In our tests the cohesive energies of 22 transition metals missed by 0.4 eV per atom on average, and a compound carries its elements' errors in proportion.", "The states at the Fermi level are averaged over about 0.1 eV.", "A label such as Nb1 counts that element's sites, in the structure's order.", "The formation energy is relative to bcc Nb and bcc Mo.", "Our list of phases has no other structure of this formula, so none was compared."], "values": {"formation_energy_eV_per_atom": -0.044, "energy_above_hull_meV_per_atom": 6, "cohesive_energy_eV_per_atom": 6.34, "band_gap_eV": 0.0, "states_at_fermi_level_per_eV_per_atom": 1.11, "unenhanced_sommerfeld_coefficient_mJ_per_K2_per_mol_of_atoms": 2.6, "density_g_per_cm3": 8.84, "volume_Å3_per_atom": 17.54, "magnetic_order": "none", "dimensions_of_bonding": 3, "is_polar": false, "nearest_neighbours_Å": {"Nb–Mo": 2.79, "Nb–Nb": 2.84}, "neighbours": {"Nb1": "14 Nb (8 at 2.84, 4 at 3.26 and 2 at 3.38 Å)", "Nb2": "4 Mo at 2.79 Å and 10 Nb at 2.88 to 3.38 Å", "Nb3": "13 Nb (8 at 2.84 to 2.88 and 5 at 3.26 to 3.31 Å) and 1 Mo at 3.30 Å", "Mo": "10 Nb (8 at 2.79 and 2 at 3.30 Å) and 4 Mo at 3.26 Å"}, "lowest_mixture_of_other_formulas": [{"formula": "Nb2Mo", "space_group": "I4/mmm", "share_of_atoms": 0.5, "formation_energy_eV_per_atom": -0.1, "structure_is_from": "Alexandria"}, {"formula": "Nb", "share_of_atoms": 0.5}], "energy_above_that_mixture_meV_per_atom": 6}, "structure": {"cell": {"a": 3.26, "c": 9.9}, "sites": [["Nb", "1a", 0, 0, 0], ["Nb", "2g", 0, 0, 0.3409], ["Nb", "2h", 0.5, 0.5, 0.167], ["Mo", "1d", 0.5, 0.5, 0.5]], "relaxed_in": "r²SCAN", "before_relaxation": {"source": "a calculated one from the Alexandria database", "space_group": "P4/mmm", "cell": {"a": 3.271, "c": 9.975}, "sites": [["Nb", "1a", 0, 0, 0], ["Nb", "2g", 0, 0, 0.3405], ["Nb", "2h", 0.5, 0.5, 0.1676], ["Mo", "1d", 0.5, 0.5, 0.5]]}}, "notes_on_the_results": {"notes": ["The relaxed crystal is itself among the listed phases, one from Alexandria.", "No lower state came from starting with parallel or opposed spins."]}, "run_times": {"relaxation_and_ground_state": ["The learned potential PET-MAD, first guess at the structure, which DFT may not use (6 atoms): 13 s on 4 vCPUs (AMD EPYC).", "r²SCAN single point, 13 runs (6 atoms): from 7 s (288 k-points, light settings) to 13 s (288 k-points, spin-polarised, light settings) on 4 vCPUs, summing to 2.2 min.", "r²SCAN relaxation (6 atoms, 384 k-points, 6 steps): 5 s on 16 vCPUs (AMD EPYC).", "r²SCAN relaxation (6 atoms, 864 k-points, 5 steps): 15 s on 4 vCPUs (AMD EPYC 9R45).", "r²SCAN single point with band energies (6 atoms, 432 k-points, bands at 205 k-points): 10 s on 4 vCPUs (Intel Xeon 6975P-C).", "Together these used 13 vCPU-minutes."]}}